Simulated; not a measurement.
{"formula": "Ti3PdAl2", "space_group": "Cmmm", "property": "plasma frequency and Fermi velocity", "method": {"name": "r²SCAN", "program": "The DFT code and BoltzTraP2 26.3.1", "known_error": "In our tests on 28 metals, its plasma frequencies missed the measured ones by 13% in the median and were mostly too high, most of all in the magnets Fe and FeSn, at 1.7 and 2.6 times the measured."}, "notes": ["BoltzTraP2 interpolated the bands from 201 irreducible k-points. The sums over the Fermi surface are at 300 K, without spin–orbit coupling. The plasma frequency is Drude's, unscreened. All electrons are taken to have one mean free path λ, which isn't calculated. Correlations that make electrons heavier are left out.", "These are the figures of the magnetic order that is given, and can change much with that order.", "The remaining notes are on the crystal's structure and ground state.", "r²SCAN can give a metal moments that are too large, or that the real one lacks, and can choose the wrong order."], "structure": {"cell": {"a": 3.843, "b": 11.884, "c": 4.189}, "sites": [["Ti", "2a", 0, 0, 0], ["Ti", "4i", 0, 0.3315, 0], ["Pd", "2c", 0.5, 0, 0.5], ["Al", "4j", 0, 0.1593, 0.5]], "relaxed_in": "r²SCAN", "starting_structure": "a calculated one from the Alexandria database"}, "values": {"plasma_frequency_eV": 3.08, "rms_fermi_velocity_1e5_m_per_s": 3.42, "resistivity_times_mean_free_path_1e-16_ohm_m2": 19.9, "lowest_plasma_frequency_eV": 2.72, "highest_plasma_frequency_eV": 3.48, "resistivity_times_mean_free_path_along_best_axis_1e-16_ohm_m2": 14.1, "resistivity_times_mean_free_path_along_worst_axis_1e-16_ohm_m2": 28.4}, "ground_state": {"method": "r²SCAN", "program": "dft", "energy_above_hull_meV_per_atom": 1, "magnetic_order": "antiferromagnetic"}, "notes_on_the_results": {"notes": ["The plasma frequency is 3.48 eV along a, 3.00 along b and 2.72 along c, with a root mean square of 3.08. On their own k-mesh, these sums have 0.50 states per eV and atom at the Fermi level.", "The resistivity times λ is 14.1 × 10⁻¹⁶ Ω m² along a, 22.2 along b and 28.4 along c, with a harmonic mean of 19.9."]}, "run_times": {"this_property": ["r²SCAN single point with band energies, 3 runs (12 atoms, 432 k-points, spin-polarised): from 24 s (bands at 81 k-points) to 37 s (bands at 320 k-points) on 16 vCPUs (AMD EPYC), summing to 87 s.", "BoltzTraP2, band interpolation and Boltzmann transport, 2 runs (12 atoms, 16 bands): 5 s (81 irreducible k-points) and 5 s (201 irreducible k-points) on 4 vCPUs (AMD EPYC).", "Together these used 24 vCPU-minutes."]}}